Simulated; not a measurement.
{"formula": "Ca2PdPt3Al4", "space_group": "P-4m2", "property": "optical response and colour of a metal", "method": {"name": "r²SCAN", "program": "dft", "known_error": "In our tests on 21 metals, its reflectance near 633 nm missed the measured one by 4 percentage points in the median, but by 19 to 28 in copper, TiN and AuAl₂, and in an earlier test by 38 in VN."}, "notes": ["The spectrum is that of independent particles, without local fields or spin–orbit coupling. The free electrons' damping isn't calculated, but taken as 0.1 eV. The transitions between bands are smeared by 0.1 eV, and their lifetimes, which would smooth peaks and dips, are left out.", "A reflectance is a flat surface's at normal incidence, and the colour is that of its mirror reflection in daylight. They and ε are means over polarisations. The film is free-standing and has that mean ε, and the sunlight is AM1.5G. The sphere is far smaller than the wavelength, and a value for a range is a mean over photon energy.", "The lowest plasmon is taken as the first energy at which ε₁ rises through zero with an ε₂ under 2, or under 5 if that zero is sharp. The strongest peak of energy loss can lie far higher. Over 8 eV ε₁ often grazes zero, so the plasmon can be many eV wide, and another zero could have counted. Its energy hasn't been tested against measurement."], "values": {"unscreened_plasma_energy_of_free_electrons_eV": 4.55, "least_unscreened_plasma_energy_over_polarisations_eV": 3.69, "polarisation_of_plasmon_and_onset": "across c", "lowest_plasmon_eV": 11.44, "interband_onset_eV": null, "reflectance_percent": {"450 nm": 60, "550 nm": 65, "633 nm": 71, "650 nm": 71}, "permittivity_at_633_nm": {"ε1": -13, "ε2": 12}, "interband_ε2": {"0.5 eV": 112, "0.75 eV": 75, "1 eV": 38, "1.25 eV": 29, "1.5 eV": 21, "2 eV": 11, "3 eV": 5.7, "5 eV": 5.6}, "plasmonic_quality_−ε1/ε2_at_633_nm": 1.1, "colour_CIELAB": {"L*": 85, "a*": 2, "b*": 6, "C*": 6}, "sunlight_absorbed_by_an_opaque_piece_percent": 29, "daylight_through_a_10_nm_film_percent": 37, "width_of_hyperbolic_range_eV": 0.0, "absorption_of_a_small_sphere_in_water_um2_per_um3": {"400 to 700 nm": 29, "700 to 1350 nm": 3.9}, "mean_interband_ε2_from_800_to_2500_nm": 50}, "structure": {"cell": {"a": 4.299, "c": 10.117}, "sites": [["Ca", "2g", 0, 0.5, 0.246], ["Pd", "1a", 0, 0, 0], ["Pt", "1b", 0.5, 0.5, 0], ["Pt", "2g", 0, 0.5, 0.6324], ["Al", "1c", 0.5, 0.5, 0.5], ["Al", "1d", 0, 0, 0.5], ["Al", "2g", 0, 0.5, 0.8762]], "relaxed_in": "r²SCAN", "starting_structure": "a calculated one from the Alexandria database"}, "ground_state": {"method": "r²SCAN", "program": "dft", "energy_above_hull_meV_per_atom": 0, "magnetic_order": "none"}, "notes_on_the_results": {"notes": ["The free electrons' plasma energy is 4.55 eV (4.9 across c and 3.7 along c). The plasmon is given for light polarised across c, where the crystal conducts best. That polarisation's ε₁ first rises through zero at 4.71 eV, but with an ε₂ of 4.3 that is too damped to count as a plasmon. With such a loss a zero counts only if its width is under a fifth of its energy, and this one's width is 2.15 eV. The lowest zero that is sharp, or has little loss, is the plasmon at 11.44 eV.", "For light polarised across c, the ε₂ of the transitions between bands is already over 1 at 0.3 eV, the lowest energy that is looked at, so no onset is given. A clear window, in which it stays under 1 just above the plasmon, is looked for only where the plasmon lies under 5 eV.", "At 633 nm, by axis, ε is −10 + 12i across c and −19 + 12i along c. Depending on the polarisation, it reflects 67% across c and 79% along c, a contrast of 13 points by the unrounded values.", "Between 0.5 and 5 eV, a small sphere of it in water absorbs with its most prominent peak at 3.16 eV, where its cross-section for each volume is 63 μm² per μm³ and ε is −2.7 + 3.4i for the polarisation that absorbs most. The sphere's plasmon needs ε₁ near −3.5 and a small ε₂.", "From 3.48 eV to 4.66 eV, ε₁ is negative for one polarisation and positive for another, and that is the widest of several such stretches. But to count as hyperbolic it has to be larger in size than ε₂ in both, and no such range is 0.05 eV wide. Within that stretch it comes nearest at 4.12 eV, where ε is −1.4 + 5.4i across c and 0.88 + 5.7i along c."]}, "run_times": {"this_property": ["r²SCAN single point with independent-particle optics (10 atoms, 294 k-points, 85 empty bands): 36 min on 4 vCPUs (AMD EPYC)."]}}